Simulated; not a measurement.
{"formula": "Li2SeBr6", "space_group": "P-31m", "property": "one free layer's structure and bands, and the energy to peel it off the crystal", "method": {"name": "r²SCAN+rVV10, with HSE06 for the gap that is marked so", "program": "dft", "known_error": "In our tests its exfoliation energies lay within the wide scatter of measurements for three crystals and 35% under the one measurement for a fourth, the gaps of 11 monolayers were on average a fifth narrower than tunnelling spectra give on a substrate (which itself narrows them), and the ionisation energies of three dichalcogenides were within 0.15 eV of the usual values on a substrate, so that with the narrow gaps their affinities came out 0.4 to 0.6 eV too large, while wide-gap BN's ionisation energy was 1.5 eV too small. Those tests were all without HSE06."}, "notes": ["Here k is in the reciprocal vectors of the layer's cell.", "The layer's values leave out spin–orbit coupling.", "The shortest contact between the crystal's layers is Br–Br.", "The layer was relaxed with about 14 Å of vacuum between its images, keeping its symmetry, and wasn't tested for distortions or unstable vibrations. Its cell is converged to about 0.3% by its stress, with any steps made between relaxations in fixed cells.", "The space group and the ground state are the bulk crystal's, as are the sizes of the errors in the later notes, though their warnings about the method hold for the layer too.", "The remaining notes are on the crystal's structure and ground state.", "The gap of a halide in r²SCAN+rVV10 is typically 25 to 35% too narrow, by our tests."], "caution": "Some of these results are doubtful; see the notes after them.", "values": {"exfoliation_energy_meV_per_Å2": 11.7, "exfoliation_energy_meV_per_atom": 49, "exfoliation_energy_from_a_better_stacking_meV_per_Å2": 12.8, "layer_band_gap_eV": 2.85, "layer_gap_is_direct": null, "layer_least_direct_gap_eV": 2.88, "layer_least_direct_gap_at": "a point near k = (0.28, 0.03)", "layer_band_gap_hse06_eV": 3.37, "layer_ionisation_energy_eV": 7.54, "layer_electron_affinity_eV": 4.7, "layer_magnetic_order": "none", "layer_thickness_between_outermost_nuclei_Å": 3.0, "layer_strain_when_freed_percent": 0.3, "layer_spacing_in_the_crystal_Å": 6.27, "shortest_contact_between_layers_Å": 3.89}, "structure": {"free_layer": {"layer_group_in_its_standard_setting": "p-31m", "cell": {"a": 6.589, "b": 6.589, "gamma": 120.0}, "columns": ["element", "x", "y", "height_Å"], "atoms": [["Li", 0.3333, 0.6667, 0.0], ["Li", 0.6667, 0.3333, 0.0], ["Se", 0.0, 0.0, 0.0], ["Br", 0.0, 0.3198, -1.502], ["Br", 0.3198, 0.0, -1.502], ["Br", 0.6802, 0.6802, -1.502], ["Br", 0.0, 0.6802, 1.502], ["Br", 0.3198, 0.3198, 1.502], ["Br", 0.6802, 0.0, 1.502]], "relaxed_in": "r²SCAN+rVV10"}, "bulk_crystal": {"cell": {"a": 6.572, "c": 6.267}, "sites": [["Li", "2c", "1/3", "2/3", 0], ["Se", "1a", 0, 0, 0], ["Br", "6k", 0.3212, 0, 0.2396]], "relaxed_in": "r²SCAN+rVV10", "starting_structure": "a calculated one, made by putting other elements into a structure from the Materials Project or the Crystallography Open Database and relaxing it with the learned potential PET-OMat"}}, "ground_state": {"method": "r²SCAN+rVV10", "program": "dft", "energy_above_hull_meV_per_atom": 5, "magnetic_order": "none"}, "notes_on_the_results": {"notes": ["By an estimate from runs of rigid layers, the crystal would gain 1.1 meV/Å² by sliding its layers to another stacking.", "The layer's gap comes out indirect, with its valence top at a point 0.5 of the way from Γ to M and its conduction bottom at Γ, but by under 0.1 eV, too little for the method to settle.", "In HSE06, by the DFT code, at the same positions and without spin–orbit coupling, the layer's gap is 3.37 eV, direct or nearly so. The crystal's gap in HSE06 is 2.98 eV.", "The remaining notes are on the crystal's structure and ground state.", "The crystal lies 5 meV per atom above another structure of this formula, one from our own calculations in space group R-3."]}, "run_times": {"this_property": ["r²SCAN+rVV10 single point, 9 runs (9 atoms): from 7 s to 14 s (both of those: 80 k-points) on 4 vCPUs (Intel Xeon), summing to 90 s.", "r²SCAN+rVV10 relaxation in a fixed cell, 3 runs (9 atoms, 16 k-points, cell with vacuum, 4 steps): 12 to 13 s each on 4 vCPUs (Intel Xeon), summing to 37 s.", "r²SCAN+rVV10 single point with band energies (9 atoms, 16 k-points, bands at 18 k-points, cell with vacuum): 15 s on 4 vCPUs (Intel Xeon).", "r²SCAN+rVV10 single point with band energies (9 atoms, 16 k-points, bands at 31 k-points, cell with vacuum): 9 s on 16 vCPUs (Intel Xeon).", "HSE06 single point with band energies (9 atoms, 32 k-points, bands at 4 k-points, cell with vacuum): 22 s on 32 vCPUs (Intel Xeon).", "HSE06 single point with band energies (9 atoms, 4×4×4 k-mesh, bands at 4 k-points): 18 s on 16 vCPUs (Intel Xeon).", "Together these used 28 vCPU-minutes."]}}